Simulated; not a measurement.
{"formula": "Y2GaSnGe", "space_group": "Pmmn", "property": "Bader charges", "method": {"name": "r²SCAN, with Bader's analysis of the density", "program": "our DFT code", "known_error": "In our tests on over 100 crystals, our DFT code's and VASP's mean charges of an element differed by 0.01 e in the median, and by about 0.3 e at most, in perchlorates, where our DFT code's match a calculation with all the electrons."}, "notes": ["A Bader charge is not an oxidation state: in a salt it's usually smaller, and in an alloy it also counts how the atoms share the space.", "Our own script averages the atoms' charges, and gives any maximum of the density on a bond between two like atoms of a non-metal or metalloid to those atoms.", "Electrons between the atoms, as in an electride, count as an atom's unless the density has a maximum there.", "The values leave out spin–orbit coupling."], "values": {"mean_charges_e": {"Y": 1.58, "Ga": -1.07, "Sn": -0.67, "Ge": -1.42}, "mean_basin_volumes_Å3": {"Y": 17.2, "Ga": 24.5, "Sn": 29.4, "Ge": 27.9}}, "structure": {"origin_choice": 2, "cell": {"a": 4.236, "b": 8.656, "c": 6.337}, "sites": [["Y", "4e", 0.25, 0.5325, 0.2468], ["Ga", "2a", 0.25, 0.25, 0.5523], ["Sn", "2b", 0.25, 0.75, 0.7276], ["Ge", "2a", 0.25, 0.25, 0.9445]], "relaxed_in": "r²SCAN", "starting_structure": "a calculated one from the Alexandria database"}, "ground_state": {"method": "r²SCAN", "program": "our DFT code", "energy_above_hull_meV_per_atom": 69, "magnetic_order": "none"}, "run_times": {"this_property": ["Our DFT code, r²SCAN single point with Bader charges (10 atoms, 360 k-points): 31 s on 4 vCPUs (AMD EPYC)."]}}